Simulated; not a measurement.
{"formula": "Y5Ru2Pt", "space_group": "I4/mcm", "property": "electric field gradients and quadrupole couplings", "method": {"name": "r²SCAN", "program": "dft", "known_error": "These runs use the DFT code's usual PAW data, as the ground state did."}, "notes": ["The gradients are for atoms at rest. Vzz is the tensor's principal value of largest size. A coupling is the size of eQVzz/h, for the isotope's tabulated quadrupole moment Q (Stone, IAEA, INDC(NDS)-0833, 2021). A site's number counts its element's sites in the structure's order.", "Spin–orbit coupling is left out, which can move the gradients at and beside Pt. In our tests it moved some heavy elements' by next to nothing, and Bi's in Bi₂Se₃ by over half.", "We haven't compared a gradient at Pt with measurement, so the known error doesn't cover it.", "The gradients are those of the magnetic state, whose order, uneven filling of the orbitals or slight distortion can give a site a gradient or an asymmetry that the structure's symmetry forbids. Where it makes a site's atoms differ, the largest is given. An NQR line leaves out the hyperfine field of that order, which would split it."], "caution": "Some of these results are doubtful; see the notes after them.", "structure": {"cell": {"a": 7.359, "c": 14.07}, "sites": [["Y", "4c", 0, 0, 0], ["Y", "16l", 0.1762, 0.6762, 0.1407], ["Ru", "8h", 0.3779, 0.8779, 0], ["Pt", "4a", 0, 0, 0.25]], "relaxed_in": "r²SCAN", "starting_structure": "a calculated one from the Alexandria database"}, "values": {"sites": {"Y1": {"Vzz_1e21_V_per_m2": 7.26, "asymmetry": 0.0}, "Y2": {"Vzz_1e21_V_per_m2": 2.38, "asymmetry": 0.64}, "Ru": {"Vzz_1e21_V_per_m2": -2.19, "asymmetry": 0.2, "isotope": "101Ru", "quadrupole_coupling_size_MHz": 24.4, "highest_NQR_line_MHz": 7.25}, "Pt": {"Vzz_1e21_V_per_m2": -8.2, "asymmetry": 0.0, "Vzz_axis": "along c"}}}, "ground_state": {"method": "r²SCAN", "program": "dft", "energy_above_hull_meV_per_atom": 23, "magnetic_order": "ferromagnetic", "kind_of_order_is_decided_in_this_method": false}, "notes_on_the_results": {"notes": ["By Löwdin's projections in the DFT code, Pt's d orbitals hold 9.04 electrons, and dxy + dx²−y² − (dxz + dyz)/2 − dz² is 0.00, with z along the axis of Vzz. These counts move charge from anions to cations, so they compare only between sites with like neighbours, and to about 0.03 electron. A positive imbalance makes Vzz more positive, but uneven p orbitals, which aren't counted, often outweigh it.", "The gradient at Pt is what is left of large parts that cancel.", "At Y1, Y2 and Ru, a coarser mesh of k-points may change the gradient by up to a quarter, or by 0.04 × 10²¹ V/m² where it is small.", "The remaining notes are on the crystal's structure and ground state.", "The magnetic order is undecided, since the lowest states are too close to rank with confidence. DFT often gives a metal weak moments that the real one lacks, so this one's may not be real."]}, "run_times": {"this_property": ["r²SCAN single point with electric field gradients (16 atoms, 600 k-points, spin-polarised): 4.0 min on 16 vCPUs (Intel Xeon).", "r²SCAN single point with electric field gradients on a coarser k-mesh as a check (16 atoms, 245 k-points, spin-polarised): 4.5 min on 4 vCPUs (Intel Xeon).", "r²SCAN single point (16 atoms, 245 k-points, spin-polarised): 45 s on 16 vCPUs (AMD EPYC).", "Together these used 95 vCPU-minutes."]}}